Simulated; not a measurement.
{"formula": "TbPdAs", "space_group": "Pnma", "property": "Bader charges", "method": {"name": "r²SCAN, with Bader's analysis of the density", "program": "our DFT code", "known_error": "In our tests on ten compounds of lanthanides with 4f in the core, our DFT code's charge on the lanthanide was 0.03 to 0.08 e higher than VASP's, and no other element's differed by more."}, "notes": ["A Bader charge is not an oxidation state: in a salt it's usually smaller, and in an alloy it also counts how the atoms share the space.", "Our own script averages the atoms' charges, and gives any maximum of the density on a bond between two like atoms of a non-metal or metalloid to those atoms.", "Electrons between the atoms, as in an electride, count as an atom's unless the density has a maximum there.", "The remaining notes are on the crystal's structure and ground state.", "Tb is calculated as trivalent, with its 4f electrons held in the core, so their moment and levels are left out. Its PAW file is pslibrary's, regenerated with an added f projector that was set by agreement with VASP."], "caution": "The crystal's structure or ground state is in some doubt; see the notes after the results.", "values": {"mean_charges_e": {"Tb": 1.62, "Pd": -0.54, "As": -1.08}, "mean_basin_volumes_Å3": {"Tb": 16.4, "Pd": 19.5, "As": 22.0}}, "structure": {"cell": {"a": 7.083, "b": 4.133, "c": 7.91}, "sites": [["Tb", "4c", 0.0297, 0.25, 0.1936], ["Pd", "4c", 0.144, 0.25, 0.5631], ["As", "4c", 0.2488, 0.25, 0.8811]], "relaxed_in": "r²SCAN", "starting_structure": "a calculated one from the Materials Project"}, "ground_state": {"method": "r²SCAN", "program": "our DFT code", "energy_above_hull_meV_per_atom": 0, "magnetic_order_without_4f_moments": "none"}, "notes_on_the_results": {"notes": ["The remaining notes are on the crystal's structure and ground state.", "The ground state's bands, in r²SCAN, touch or overlap only slightly, and that functional can close a real gap."]}, "run_times": {"this_property": ["Our DFT code, r²SCAN single point with Bader charges (12 atoms, 400 k-points): 23 s on 16 vCPUs (AMD EPYC)."]}}